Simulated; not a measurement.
{"formula": "C5H4O2N4", "space_group": "P-1", "property": "relaxed structure and formation energy", "method": {"name": "r²SCAN+rVV10", "program": "dft", "known_error": "On molecular and organic crystals with hydrogen in our tests, none with a Hubbard U, it put 14 formation energies 0.1 eV per atom below their measured enthalpies, and made volumes 5% too small, on average. Its competing phases and elements may have used any of our builds. Put on one zero, their energies agreed within 0.13 meV per atom in nine of ten, but about one magnetic run in fifty ended in another state."}, "notes": ["The hull is built from a list of measured and predicted phases of these elements, in the same method. Most of those were relaxed by a learned potential and then loosely by DFT, which in a few left the potential's cell as it was.", "The formation energy leaves out zero-point energy, which matters with so much hydrogen, and in our tests those of compounds rich in N–H bonds lay 0.06 to 0.19 eV per atom below their measured enthalpies.", "The cohesive energy is relative to free atoms, and not to free molecules.", "An organic compound can lie far above the hull and still keep, since its bonds change only over high barriers.", "A label such as C1 counts that element's sites, in the structure's order.", "The formation energy is relative to graphite, H₂ molecules, O₂ molecules and N₂ molecules.", "In a crystal of molecules, the gap in r²SCAN+rVV10 was typically 35 to 45% narrower than by G₀W₀ in our tests."], "caution": "Some of these results are doubtful; see the notes after them.", "structure": {"cell": {"a": 6.669, "b": 6.678, "c": 7.33, "alpha": 98.42, "beta": 111.73, "gamma": 108.68}, "sites": [["C", "2i", 0.0543, 0.2546, 0.0174], ["C", "2i", 0.0664, 0.2453, 0.8349], ["C", "2i", 0.1531, 0.302, 0.3734], ["C", "2i", 0.251, 0.7614, 0.8685], ["C", "2i", 0.2926, 0.7972, 0.2278], ["H", "2i", 0.1311, 0.7447, 0.5607], ["H", "2i", 0.2149, 0.2645, 0.8026], ["H", "2i", 0.3841, 0.3262, 0.2476], ["H", "2i", 0.4736, 0.8159, 0.2991], ["O", "2i", 0.2948, 0.345, 0.5523], ["O", "2i", 0.4474, 0.772, 0.9038], ["N", "2i", 0.0829, 0.7372, 0.6799], ["N", "2i", 0.1517, 0.7857, 0.3151], ["N", "2i", 0.1736, 0.7724, 0.0213], ["N", "2i", 0.2118, 0.2901, 0.2149]], "relaxed_in": "r²SCAN+rVV10", "before_relaxation": {"source": "a measured one from the Crystallography Open Database", "space_group": "P-1", "cell": {"a": 6.732, "b": 6.875, "c": 7.378, "alpha": 97.95, "beta": 111.42, "gamma": 109.33}, "sites": [["C", "2i", 0.059, 0.2559, 0.0226], ["C", "2i", 0.0717, 0.2494, 0.8425], ["C", "2i", 0.1555, 0.2942, 0.3752], ["C", "2i", 0.2439, 0.7618, 0.8613], ["C", "2i", 0.2828, 0.7884, 0.2177], ["H", "2i", 0.116, 0.739, 0.555], ["H", "2i", 0.191, 0.261, 0.794], ["H", "2i", 0.369, 0.32, 0.247], ["H", "2i", 0.442, 0.81, 0.278], ["O", "2i", 0.2938, 0.331, 0.5516], ["O", "2i", 0.4383, 0.7734, 0.8945], ["N", "2i", 0.0778, 0.7409, 0.6751], ["N", "2i", 0.1444, 0.7775, 0.3059], ["N", "2i", 0.166, 0.7684, 0.0134], ["N", "2i", 0.2148, 0.286, 0.2184]]}}, "values": {"formation_energy_eV_per_atom": -0.33, "energy_above_hull_meV_per_atom": 135, "cohesive_energy_eV_per_atom": 5.18, "band_gap_eV": 3.32, "gap_is_direct": false, "least_direct_gap_eV": 3.33, "density_g_per_cm3": 1.84, "volume_Å3_per_atom": 9.13, "magnetic_order": "none", "dimensions_of_bonding": 0, "is_polar": false, "nearest_neighbours_Å": {"H–N": 1.02, "C–H": 1.07, "C–O": 1.21, "C–N": 1.31, "C–C": 1.36}, "neighbours": {"C1": "1 C at 1.36 Å and 2 N at 1.37 and 1.38 Å", "C2": "1 H at 1.07 Å, 1 C at 1.36 Å and 1 N at 1.39 Å (C–C–N 109°)", "C3 and C4": "1 O at 1.21 to 1.22 Å and 2 N at 1.36 to 1.40 Å", "C5": "1 H at 1.08 Å and 2 N at 1.31 and 1.38 Å (N–C–N 110°)", "H1": "1 N at 1.04 Å, facing 1 N at 1.91 Å (N–H···N 164°)", "H2 and H4": "1 C at 1.07 to 1.08 Å", "H3": "1 N at 1.02 Å, facing 1 O at 2.03 Å (N–H···O 135°)", "O1 and O2": "1 C at 1.21 to 1.22 Å", "N1 and N4": "1 H at 1.02 to 1.04 Å and 2 C at 1.36 to 1.40 Å (C–N–C 122 to 127°)", "N2": "2 C at 1.31 and 1.39 Å (108° apart)", "N3": "3 C (2 at 1.38 and 1 at 1.40 Å)"}, "lowest_mixture_of_other_formulas": [{"formula": "NH4HCO3", "space_group": "Pccn", "share_of_atoms": 0.333, "formation_energy_eV_per_atom": -0.965, "structure_is_from": "the Materials Project"}, {"formula": "C", "share_of_atoms": 0.283}, {"formula": "N2", "space_group": "P4_2/mnm", "share_of_atoms": 0.2, "formation_energy_eV_per_atom": -0.047, "structure_is_from": "the Materials Project"}, {"formula": "NH4CH2O2N", "space_group": "Ibam", "share_of_atoms": 0.183, "formation_energy_eV_per_atom": -0.731, "structure_is_from": "the Materials Project"}], "energy_above_that_mixture_meV_per_atom": 135}, "measured": ["Measured at 100 K: a = 6.732 Å, b = 6.875 Å, c = 7.378 Å, α = 97.95°, β = 111.42° and γ = 109.33° (Han et al., Organic Letters, 2004; COD 1507017). The relaxed volume is 4.4% smaller. In the measured cell, the relaxed fractional coordinates put every atom but H within 0.10 Å of its measured place, and every H within 0.20 Å. A measured place of H is often rough, above all where it was found with X-rays, which hardly see H and put it too near the atom that it is bonded to.", "Measured: volume 9.55 Å³/atom (100 K, diffraction)."], "notes_on_the_results": {"notes": ["DFT reaches this structure both by itself and after a learned potential has taken the relaxation's first steps. No distortion of lower symmetry was looked for, except any that an order of spins or orbitals brings, so the crystal may be unstable against one.", "The strongest bonds, judged by their lengths, form separate C₅H₄O₂N₄ groups, and the shortest contact between those is H–N at 1.91 Å. Between atoms other than H it is O–N at 2.84 Å.", "Learned potentials relaxed some other structures of this formula and put them higher, and DFT didn't calculate them, so one may still be lower.", "No moments survive from a start with parallel spins.", "The band gap is indirect, from the zone-boundary point k = (0, 0.5, −0.5) to a point near k = (−0.16, 0.45, 0.41). At their nearest, the two edges' k-points lie 0.26 Å⁻¹ apart. The least direct gap lies at the zone-boundary point k = (0, 0.5, −0.5). Here k is in the reciprocal axes of the conventional cell."]}, "run_times": {"relaxation_and_ground_state": ["The learned potential PET-MAD, first guess at the structure, which DFT may not use (30 atoms): 22 s on 4 vCPUs (AMD EPYC).", "r²SCAN+rVV10 single point, 2 runs (30 atoms, 36 k-points, spin-polarised): 12 to 14 s each on 16 vCPUs (Intel Xeon).", "r²SCAN+rVV10 relaxation, 5 runs (30 atoms): from 8 s (48 k-points, 2 steps) to 29 s (36 k-points, 14 steps) on 16 vCPUs (Intel Xeon), summing to 86 s.", "r²SCAN+rVV10 single point with band energies, 3 runs (30 atoms, 48 k-points): from 12 s (bands at 23 k-points) to 16 s (bands at 114 k-points) on 16 vCPUs (Intel Xeon), summing to 41 s.", "Together these used 42 vCPU-minutes."]}}